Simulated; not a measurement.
{"formula": "C12H16K2N12O16Zn", "space_group": "C2/m", "property": "band gap", "method": {"name": "HSE06, without phonons or spin–orbit coupling, but for the values that name the coupling", "program": "dft"}, "notes": ["Coordinates of k are in the reciprocal axes of the conventional cell."], "structure": {"cell": {"a": 11.671, "b": 15.881, "c": 6.767, "beta": 117.34}, "sites": [["K", "4i", 0.3541, 0, 0.1302], ["Zn", "2a", 0, 0, 0], ["C", "4g", 0, 0.3153, 0], ["C", "4h", 0, 0.3179, 0.5], ["C", "8j", 0.1021, 0.1841, 0.5092], ["C", "8j", 0.1042, 0.1808, 0.0151], ["O", "4g", 0, 0.3924, 0], ["O", "4h", 0, 0.3949, 0.5], ["O", "4i", 0.0921, 0, 0.7892], ["O", "4i", 0.1777, 0, 0.2976], ["O", "8j", 0.1983, 0.1474, 0.516], ["O", "8j", 0.2026, 0.1459, 0.0296], ["N", "4g", 0, 0.1376, 0], ["N", "4h", 0, 0.1413, 0.5], ["N", "8j", 0.1011, 0.2709, 0.5109], ["N", "8j", 0.1011, 0.2681, 0.0128], ["H", "8j", 0.0625, 0.0493, 0.6906], ["H", "8j", 0.1787, 0.2996, 0.0134], ["H", "8j", 0.1783, 0.3027, 0.5101], ["H", "8j", 0.1865, 0.0498, 0.3898]], "relaxed_in": "r²SCAN+rVV10", "starting_structure": "a measured one from the Crystallography Open Database"}, "values": {"band_gap_eV": 6.17, "gap_type": "indirect", "valence_top_at": "zone-boundary point k = (1, 0, −0.5)", "conduction_bottom_at": "zone-boundary point k = (0, 1, 0)", "least_direct_gap_eV": 6.22, "least_direct_gap_at": "zone-boundary point k = (0, 1, 0)", "band_gap_with_spin_orbit_eV": 6.17}, "ground_state": {"method": "r²SCAN+rVV10", "program": "dft", "energy_above_hull_meV_per_atom": 0, "band_gap_eV": 4.97, "magnetic_order": "none"}, "notes_on_the_results": {"notes": ["Spin–orbit coupling doesn't change the gap in r²SCAN on this structure, and so is taken not to change HSE06's."], "on_the_method": {"known_error": "In our tests on 19 crystals other than halides to which it gave over 6 eV, HSE06 missed the measured gap, mostly an edge of absorption, by 0.65 eV on average, and was usually too narrow."}}, "run_times": {"this_property": ["HSE06 single point with band energies (59 atoms, 12 k-points, bands at 5 k-points): 49 s on 16 vCPUs (AMD EPYC).", "r²SCAN single point, 2 runs (59 atoms): 6 s (24 k-points) and 17 s (80 k-points) on 16 vCPUs (AMD EPYC).", "r²SCAN single point with band energies, 3 runs (59 atoms, 24 k-points): from 14 s (bands at 15 k-points) to 25 s (bands at 61 k-points) on 16 vCPUs (AMD EPYC), summing to 58 s.", "r²SCAN+SOC single point with band energies (59 atoms, 24 k-points, with a search for the band edges over many further k-points): 42 s on 16 vCPUs (AMD EPYC).", "Together these used 46 vCPU-minutes.", "Of these, the runs added for a study of the band edges with spin–orbit coupling (methods run: r²SCAN, r²SCAN+SOC) used 33 vCPU-minutes.", "A calculation may also rest on runs that weren't added for it."]}}